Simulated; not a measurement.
{"formula": "CaTiPt2Al", "space_group": "I-4m2", "property": "orbital make-up of the electronic states", "method": {"name": "r²SCAN, with Löwdin's projections of the states", "program": "our DFT code", "known_error": "In our tests on 61 crystals, our DFT code and VASP agreed within 0.05 eV on a centre and 1 point on a share nine times in ten, but another choice of orbitals often changes a share by 10 to 60% of itself, and typically moves a centre by 0.1 eV, or by 0.3 for an early metal's d and 0.7 for a metal's p."}, "notes": ["Our DFT code projects the states on free atoms' orbitals, made orthogonal by Löwdin's method, and our own script averages over energy, so counts and shares are approximate.", "A shell's centre is the mean energy of the middle 80% of its filled states, over all its element's atoms, and its marks are the means around their 10% and 90% points. Its count includes its share of the bonds, so a formally empty shell has one too.", "Energies are from the Fermi level, and states are counted down to −12 eV, or −17 for Ti 3d and Al 3p. A shell may have gaps between its marks, so its centre is a mean and needn't be a level. Weight in a distant band can pull a mark far out, and the centre too.", "Densities of states are of both spins, and are converged to about 5%, except beside narrow peaks and in dips. Those at the Fermi level are averaged over about 0.1 eV, so beside a steep edge they take in its tail.", "The rest of the states lies in shells that aren't named, such as most elements' outer s, or in no orbital, as between the atoms. Most metals' empty p shells aren't projected on, so their neighbours' counts and shares take in part of that weight.", "The empty d shell of Ca is projected on for the shares, and not for the counts.", "The d shell of Ca is wide enough to take in part of the neighbours' states, so its weight at the Fermi level can be too high.", "These states are calculated without spin–orbit coupling, which would split Pt 5d."], "structure": {"cell": {"a": 4.12, "c": 11.347}, "sites": [["Ca", "2a", 0, 0, 0], ["Ti", "2c", 0, 0.5, 0.25], ["Pt", "4e", 0, 0, 0.3825], ["Al", "2d", 0, 0.5, 0.75]], "relaxed_in": "r²SCAN", "starting_structure": "a calculated one from the Alexandria database"}, "values": {"filled_shells": {"Ti 3d": {"electrons_per_atom": 2.8, "centre_eV": -2.45, "lower_mark_eV": -5.0, "upper_mark_eV": -0.2}, "Pt 5d": {"electrons_per_atom": 9.0, "centre_eV": -4.1, "lower_mark_eV": -5.2, "upper_mark_eV": -2.9}, "Al 3p": {"electrons_per_atom": 2.4, "centre_eV": -3.52, "lower_mark_eV": -6.0, "upper_mark_eV": -0.4}}, "states_at_the_fermi_level_per_eV_per_atom": 0.81, "mean_states_per_eV_per_atom_in_ranges_from_the_fermi_level": {"−1.5 to 0 eV": 0.47, "−0.3 to 0 eV": 0.64, "0 to 0.3 eV": 1.01, "0 to 1.5 eV": 0.72}, "shares_at_the_fermi_level_percent": {"Ti 3d": 42, "Al 3p": 17, "Ca 3d": 13, "Pt 5d": 13, "the rest": 15}, "states_at_the_fermi_level_per_eV_per_atom_of_its_element": {"Ca 3d": 0.54, "Ti 3d": 1.7, "Pt 5d": 0.27, "Al 3p": 0.69}}, "ground_state": {"method": "r²SCAN", "program": "our DFT code", "energy_above_hull_meV_per_atom": 29, "magnetic_order": "none"}, "notes_on_the_results": {"notes": ["Within 1.5 eV of the Fermi level the density of states, per eV and atom and averaged over about 0.1 eV, is highest (1.05) at +0.20 eV. It stays above half of that from −0.53 to +0.53 eV. Within 1.5 eV of the Fermi level it is lowest (0.23) at −1.15 eV."]}, "run_times": {"this_property": ["Our DFT code, r²SCAN single point with density of states, 2 runs (5 atoms, 9×9×9 k-mesh, 17×17×17 k-mesh for the density of states): 52 to 55 s each on 4 vCPUs (AMD EPYC).", "Of these, the runs added for the analysis of the shells (methods run: r²SCAN) used 3.7 vCPU-minutes.", "Of these, the runs added for the analysis of the Fermi level (methods run: r²SCAN) used 3.5 vCPU-minutes.", "A calculation may also rest on runs that weren't added for it."]}}